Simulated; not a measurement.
{"step": "CH2OH* → CH2* + OH*", "face": "Al₃Ti(110)", "about": "Part of a network of reactions for the thermal atomic layer deposition of Al3Ti on itself. The slab was cut from the crystal at rev-vdW-DF2's lattice (a = 3.833, c = 8.610 Å), and is 8.1 Å thick, with its lowest 57% of atoms held and Al outermost. In rev-vdW-DF2 it had the lowest surface energy of 23 endings of 9 low-index faces that aren't polar, each in its smallest cell, at chemical potentials midway between those of the film's equilibria with its two neighbouring solids. In rev-vdW-DF2's tests of this slab with Cl, CO and an adatom, a finer k-mesh than the energies' moved an energy of adsorption by up to 0.03 eV (1.9%), a wider cell (where the site was the same) by 0.007 eV (0.5%), and more held layers by 0.07 eV (4.5%), where the percentages are of those energies' mean size.", "method": "Plane-wave PAW DFT in our DFT code. rev-vdW-DF2 made the structures and vibrations, from starts that learned potentials proposed, and r²SCAN+rVV10, optB88-vdW and RPBE are single points on those structures. optB88-vdW is close kin to rev-vdW-DF2, so their agreement shows little, and RPBE has no dispersion, so it binds large fragments too weakly. A star marks what is adsorbed. Each fragment is alone in its cell on a clean face, where a film that grows is crowded and rough. Energies are electronic, with no zero-point energy unless they say so. The slab is Al66Ti18, with its lowest 48 atoms held, in a cell of 1.40 nm² by 25 Å, with a dipole correction. Its k-mesh is 2×2 shifted for structures and 3×3 shifted for energies, which are extrapolated from a Gaussian smearing of 0.2 eV. Each energy had a search for lower electronic states. rev-vdW-DF2's also tested for a magnet, and the other methods have spin only where it found one. Wavenumbers are with the slab held still, so by the reduced mass the stretch of a bond to one of its atoms is too low, by up to about half where that atom is much the lighter. Reactants and products are each at their lowest found, and apart, from runs that aren't among those timed here. Atoms count as bonded within 1.22 times the sum of their covalent radii plus 0.1 Å, and hollows of different stacking aren't told apart.", "search": "The learned potential PET-MAD began 18 scans and 40 guesses with the bonds half made, and refined the lowest, which it also tried at 24 other places. Another learned potential climbed from 32 copies of the lowest tops. DFT tried 2 of the lowest paths, and a lower one may exist. Moves between sites and conformers are taken to be faster than the step. One calculator jumped between all these structures, which is the likely cause of any warning on its trajectory's energy.", "known_errors": ["Against 15 barriers of small molecules on Ru, Rh, Ir and NiAl, derived from measurements (three are those of functionals that match molecular beams, one of them RPBE), the mean absolute error was 0.41 eV (46% of the mean size) in rev-vdW-DF2, 0.50 (55%) in r²SCAN+rVV10, 0.35 (39%) in optB88-vdW and 0.16 (18%) in RPBE. On average rev-vdW-DF2 put the 7 from the gas 0.56 eV (77%) too low, the 5 splittings on the surface 0.29 eV (31%) too low and the 3 recombinations 0.28 eV (22%) too high. In rev-vdW-DF2, 29 differences between them of over 0.2 eV (0.87 on average) were 58% off, and 86% had the right sign. So rev-vdW-DF2 missed our pass mark (0.2 eV and 25%, with differences under 50% off and 85% right in sign). RPBE met it. Trends between faces are barely tested. No measured case had a halogen, a precursor or a large ligand, or was on Mo or a silicide.", "A random 162 steps were searched again on PET-MAD alone, about three times as hard and from another seed. In rev-vdW-DF2 its top was over 0.1 eV lower (about 14% of a typical barrier) in 24, and that much higher in 11. Only 10 of the lower ones were converged saddles that lead to the products, and those were at most 0.5 eV lower.", "As a test of the program alone, VASP made r²SCAN+rVV10 single points on the same structures for 1099 steps of smaller fragments without spin. Its barriers differed from our DFT code's by a mean 0.004 eV (0.6% of their mean size), and by at most 0.03."], "outcome": "The top is a saddle that was converged on DFT's forces, with a negative curvature along its mode. DFT relaxations from its two sides gave the structures before and after it. Those could stop at 0.05 eV/Å, so either may be a shelf and no true minimum.", "top_above_the_reactants_eV": {"rev-vdW-DF2": 0.57, "r²SCAN+rVV10": 0.62, "optB88-vdW": 0.59, "RPBE": 0.77, "range": "0.20 eV, 31% of their mean size (0.05 eV without RPBE)"}, "reaction_energy_eV": {"rev-vdW-DF2": -1.44, "r²SCAN+rVV10": -1.52, "optB88-vdW": -1.49, "RPBE": -1.25, "range": "0.27 eV, 19% of their mean size (0.08 eV without RPBE)", "signs": "agree"}, "rates": {"about": "By transition-state theory, at kT/h over the highest in free energy of the top and the two sides, with no tunnelling, diffusion or count of equivalent paths. Where two fragments meet, a constant is per site, and is to be multiplied by both coverages. The adsorbate's atoms vibrate harmonically on a rigid slab, with imaginary modes and those under 50 cm⁻¹ raised to that, which understates the entropy of what is loosely bound.", "°C": [200, 300, 400], "forward": {"rev-vdW-DF2_zero_point_change_to_the_top_eV": -0.1, "rev-vdW-DF2_prefactor_over_the_top_at_300_°C_per_s": "3.9e+12", "log10_rate_constant_per_s": {"rev-vdW-DF2": [7.5, 8.4, 9.1], "r²SCAN+rVV10": [7.0, 8.0, 8.8], "optB88-vdW": [7.3, 8.3, 8.9], "RPBE": [5.4, 6.7, 7.6], "range": [2.1, 1.7, 1.5], "range_without_RPBE": [0.5, 0.4, 0.3]}}, "backward": {"rev-vdW-DF2_zero_point_change_to_the_top_eV": 0.02, "rev-vdW-DF2_prefactor_over_the_top_at_300_°C_per_s": "6.0e+12", "log10_rate_constant_per_s": {"rev-vdW-DF2": [-8.9, -5.1, -2.4], "r²SCAN+rVV10": [-10.2, -6.2, -3.4], "optB88-vdW": [-9.6, -5.7, -2.9], "RPBE": [-8.9, -5.1, -2.5], "range": [1.3, 1.1, 1.0], "range_without_RPBE": [1.3, 1.1, 1.0]}}}, "in_rev-vdW-DF2": {"apart": {"CH2OH*": "C to 1 Al; O to 1 Al", "CH2*": "C to 2 Al and 1 Ti", "OH*": "O to 2 Al"}, "along_the_path": {"before": {"eV_against_the_top_on_the_structures_mesh": -0.62, "parting_C1–O4_Å": 1.5, "bonded": "C to 1 Al; O to 1 Al"}, "top": {"eV_against_the_top_on_the_structures_mesh": 0.0, "parting_C1–O4_Å": 1.89, "bonded": "C to 1 Al and 1 Ti; H to 1 Ti; O to 1 Al"}, "after": {"eV_against_the_top_on_the_structures_mesh": -1.62, "parting_C1–O4_Å": 3.07, "bonded": "C to 2 Al and 1 Ti; H to 1 Ti; O to 1 Al"}}, "at_the_top": {"bonds_to_the_slab_Å": {"C1–Al(s)": [1.99], "C1–Ti(s)": [2.41], "H2–Ti(s)": [2.05], "O4–Al(s)": [1.85]}, "own_bonds_Å": {"C1–H2": 1.13, "C1–H3": 1.1, "O4–H5": 0.98}, "bader_charge_e": -1.35, "bader_charges_e": {"C1": -0.77, "H2": -0.0, "H3": 0.07, "O4": -1.2, "H5": 0.55}, "work_function_eV": {"clean": 4.3, "with_it": 4.04}, "d_band_centre_of_the_bonded_atoms_when_clean_eV": 1.23, "largest_move_of_a_slab_atom_Å": 0.28, "wavenumbers_cm-1": "400i 118 149 284 440 445 527 583 764 823 979 1404 2584 3008 3598", "structure_Å": "C1 0.00 0.00 1.03; H2 -0.56 0.96 0.88; H3 0.52 0.15 1.99; O4 -1.40 -0.98 1.84; H5 -1.96 -0.36 2.34; Ti(s) -0.43 0.89 -1.17; Al(s) 1.00 -1.33 -0.06; Al(s) -1.97 -1.43 0.14"}}, "run_times": ["a search for a fragment's poses with the learned potential PET-MAD (89 atoms): 190 s on 16 vCPUs (AMD EPYC).", "a search for a step's saddles with the learned potential PET-MAD (89 atoms): 995 s on 16 vCPUs (AMD EPYC).", "rev-vdW-DF2 search for a saddle and its ends in our DFT code, with the learned potential PET-MAD choosing the steps (89 atoms): 746 s on 16 vCPUs (Intel Xeon).", "rev-vdW-DF2 relaxation of a slab in our DFT code (84 atoms): 22 s on 16 vCPUs (AMD EPYC).", "rev-vdW-DF2 single point on a slab in our DFT code, with a search for lower electronic states, 3 runs (84 to 89 atoms): 16 to 774 s each on 16 vCPUs (AMD EPYC, Intel Xeon).", "r²SCAN+rVV10 single point on a slab in our DFT code, with a search for lower electronic states, 2 runs (84 to 89 atoms): 87 to 360 s each on 16 vCPUs (AMD EPYC, Intel Xeon).", "optB88-vdW single point on a slab in our DFT code, with a search for lower electronic states, 2 runs (84 to 89 atoms): 23 to 48 s each on 16 vCPUs (AMD EPYC, Intel Xeon).", "RPBE single point on a slab in our DFT code, with a search for lower electronic states, 2 runs (84 to 89 atoms): 21 to 55 s each on 16 vCPUs (AMD EPYC, Intel Xeon).", "searches for saddles and their ends with a learned potential, and not DFT (89 atoms): 29 s on one shared H100.", "rev-vdW-DF2 force constants of an adsorbate by finite differences in our DFT code (89 atoms): 401 s on 16 vCPUs (AMD EPYC)."]}